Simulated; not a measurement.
{"formula": "C12H8N2O4S3", "space_group": "P2_12_12", "property": "refractive index and optical absorption", "method": {"name": "r²SCAN+rVV10 by independent particles, moved to HSE06's gap, without excitons, local fields, phonons or spin–orbit coupling", "program": "dft", "known_error": "In our tests on three crystals of molecules or rare-gas atoms the refractive index was 6 to 9% too high, partly because their relaxed cells are denser than the measured ones."}, "notes": ["Local fields, which are strong in a molecule or a molecular ion, would lower the index most along its bonds, and can halve the birefringence, though they hardly changed a carbonate's.", "The onsets rest on HSE06's gap, which is too narrow in such crystals, and leave out excitons, which lower a real edge and so take back much of that error, or reverse it. In our two tests, that gap lay 0.3 and 0.4 eV above the measured edge of absorption.", "Coordinates of k are in the reciprocal axes of the conventional cell.", "The remaining notes are on the crystal's structure and ground state.", "In a crystal of molecules, the gap in r²SCAN+rVV10 was typically 35 to 45% narrower than by G₀W₀ in our tests."], "values": {"refractive_index_at_long_wavelengths": 2.02, "electronic_permittivity": 4.06, "refractive_index_at_589_nm": 2.14, "refractive_index_at_589_nm_by_polarisation": {"along a": 2.21, "along b": 2.27, "along c": 1.94}, "birefringence_at_long_wavelengths": 0.271, "birefringence_at_589_nm": 0.336, "abbe_number": 7.9, "onset_of_direct_absorption_at_1_per_μm_eV": 3.02, "onset_above_band_gap_eV": 0.01, "onset_of_direct_absorption_at_10_per_μm_eV": 3.03, "direct_absorption_at_589_nm_per_μm": 0, "efficiency_of_an_ideal_solar_cell_0.5_μm_thick_by_direct_absorption_percent": 4.0}, "structure": {"cell": {"a": 11.942, "b": 13.364, "c": 4.045}, "sites": [["C", "4c", 0.1064, 0.3971, 0.2496], ["C", "4c", 0.1536, 0.4709, 0.449], ["C", "4c", 0.1686, 0.8838, 0.5366], ["C", "4c", 0.1707, 0.3161, 0.1578], ["C", "4c", 0.2189, 0.8091, 0.7337], ["C", "4c", 0.2356, 0.9651, 0.4502], ["H", "4c", 0.0206, 0.4018, 0.165], ["H", "4c", 0.1045, 0.5346, 0.5289], ["H", "4c", 0.1374, 0.2575, 0.0013], ["H", "4c", 0.2016, 0.0236, 0.2949], ["O", "4c", 0.0615, 0.7115, 0.713], ["O", "4c", 0.1977, 0.662, 0.0261], ["N", "4c", 0.1563, 0.7222, 0.8316], ["S", "2a", 0, 0, 0.1221], ["S", "4c", 0.0266, 0.8741, 0.4101]], "relaxed_in": "r²SCAN+rVV10", "starting_structure": "a measured one from the Crystallography Open Database"}, "ground_state": {"method": "r²SCAN+rVV10", "program": "dft", "energy_above_hull_meV_per_atom": 447, "magnetic_order": "none"}, "notes_on_the_results": {"notes": ["Every transition is moved up by 0.76 eV, which makes the least direct gap 3.02 eV, as in HSE06. That is also its band gap, to within 0.02 eV.", "The transition across r²SCAN+rVV10's least direct gap, at a point near k = (0.24, 0.11, 0.5), is weak: its Kane energy 2|p|²/m is 0.19 eV, as a mean over polarisations (0.08 along a, 0.39 along b and 0.11 along c). Several states lie at each end, and the Kane energy is summed over those at one end. The first transition at that point whose mean Kane energy is 1 eV or more lies 1.95 eV higher. But absorption is strong just above that gap, so the transition across the least direct gap doesn't describe the edge.", "Up to 10 eV, the mean ε₂, smoothed by 0.1 eV, has 5 peaks, of which the lowest in energy and the most prominent are 3.9 at 3.2 eV, 4.9 at 4.3 eV, 4.5 at 5.2 eV and 6.0 at 6.0 eV.", "Sunlight (AM1.5G) offers 1.8 mA/cm² above the band gap of 3.01 eV, of which a film 500 nm thick on a mirror, with no reflection at its front, absorbs 1.6. With only the radiative loss of a perfect absorber with that gap, a film's efficiency would be 4.0%."]}, "run_times": {"this_property": ["HSE06 single point with band energies (58 atoms, 24 k-points, bands at 6 k-points): 67 s on 32 vCPUs (Intel Xeon).", "r²SCAN+rVV10 single point with independent-particle optics (58 atoms, 32 k-points, 258 bands, k·p interpolation between the k-points): 2.2 min on 16 vCPUs (Intel Xeon).", "r²SCAN+rVV10 single point with independent-particle optics (58 atoms, 32 k-points, 1 k-point for the optics, 77 empty bands): 50 s on 16 vCPUs (Intel Xeon).", "Together these used 85 vCPU-minutes."]}}